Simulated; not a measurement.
{"material": "Pm-3m Ni₃Ge(100) on I4/mcm Mo₂B(001)", "family": "joints between two conductors", "design": {"substrate": "Mo2B", "film": "Ni3Ge", "fit": 1}, "method": "One abrupt interface between two stoichiometric slabs in vacuum, at 0 K, with the film strained to the substrate. Indices are on the axes of each space group's standard setting. Each crystal was relaxed beforehand in r²SCAN+rVV10 in VASP. The learned potential PET-MAD ranked its faces and endings, and with D3 chose the arrangement, and but for magnetic metals and some other magnets set the film's thinning and inner displacements and each slab's far face, which DFT holds as they are. r²SCAN+rVV10 in our DFT code (PAW, 480 eV, dipole correction) relaxed up to 6 Å on each side of the interface, and the same atoms of each slab alone, for up to three pairs of endings. The values are those of the pair with the highest work of separation less the cost of its two cuts, which is the potential's less what the bare slabs gain in DFT.", "check_against_measurements": {"summary": "The works were compared with published values for 30 pairs. The 6 pairs of solid elements, whose values rest on estimated surface energies, were 0.27 J/m² off (root mean square), but the 24 of a metal on a carbide, nitride or boride, mostly measured as liquid drops and then raised by 28% (the median by which the solid metals' calculated surface energies exceed their liquids' measured surface tensions), were 1.3 J/m² too high on average, and their differences hardly beat predicting none (1.15 against 1.26 J/m²). The work functions of 41 faces, nearly all of elements, were 0.31 eV off, and 0.11 eV too low on average. Works between other compounds, and the distance, are unchecked. About a fifth of the library was added after this comparison: most of its magnets, ordered alloys and semimetals, every crystal of over 24 atoms, and those with Pr, Nd or a noble gas.", "properties": {"work of separation": {"bar": "missed, with an error in a change of 1.18 J/m², against a bar of 0.45 and 1.44 for predicting no change", "least_change_taken_as_resolved": "1.45 J/m²"}, "contact potential": {"bar": "missed, with an error in a change of 0.41 eV, against a bar of 0.30 and 0.82 for predicting no change", "least_change_taken_as_resolved": "0.45 eV"}}}, "warnings": ["Nothing tests how far the two crystals would react in time, or whether this interface could be grown. Other faces, endings or oxygen contents can give very different values."], "substrate": {"formula": "Mo2B", "space_group": "I4/mcm", "lattice_lengths_A": [5.533, 5.533, 4.753], "face": "(001)", "cells_in_the_ending": 1, "outer_planes_before_relaxing": "B, Mo₄ at 1.2 Å, B₂ at 2.4 Å (the cut goes through a plane of B₂, and leaves it partly filled, with B)", "on_the_relaxed_bare_face": "each element's outermost atom lies at a depth of 0.0 Å for B and 0.7 Å for Mo", "bare_work_function_eV": 5.03}, "film": {"formula": "Ni3Ge", "space_group": "Pm-3m", "lattice_lengths_A": [3.523, 3.523, 3.523], "face": "(100)", "cells_in_the_ending": 1, "outer_planes_before_relaxing": "Ni₂, NiGe at 1.8 Å", "on_the_relaxed_bare_face": "each element's outermost atom lies at a depth of 0.0 Å for Ni and 1.7 Å for Ge", "note": "The lattice lengths are the unstrained crystal's, and the bare levels the strained film's.", "bare_work_function_eV": 5.09}, "fit": "5 cells of Ni₃Ge(100) on 2 of Mo₂B(001), with [02-1] along [1-10], in 61.2 Å² and 140 atoms; the film is strained by −0.7% and −0.7% in the plane and +0.7% along its normal", "values": {"work_of_separation_J_per_m2": 6.66, "shortest_distance_across_A": 2.08, "contact_potential_eV": 0.06}, "standard_errors": {}, "definitions": {"work_of_separation_J_per_m2": "The energy to part the interface into two relaxed slabs, with the film still strained.", "shortest_distance_across_A": "The shortest distance between an atom of the substrate and one of the film.", "contact_potential_eV": "The film's work function less the substrate's, on the bare faces that join."}, "search": ["the learned potential PET-MAD, with D3's dispersion, relaxed 64 placings of 6 pairs of endings, and has a work of separation of 6.73 J/m² for this one", "Mo₂B ends, before relaxing and in one cell of its face, in B, Mo₄ at 1.2 Å, B₂ at 2.4 Å (the cut goes through a plane of B₂, and leaves it partly filled, with B)", "Ni₃Ge ends, before relaxing and in one cell of its face, in Ni₂, NiGe at 1.8 Å"], "other_endings": ["in the same DFT with Mo₂B ending in Mo₄, B₂ at 1.2 Å, Mo₄ at 2.4 Å, which ranks 0.42 J/m² behind: contact potential +0.14 eV and work of separation 6.24 J/m², with a bare work function of 4.95 eV for Mo₂B and Ni–Mo nearest across (its joined cell's furthest atom, of B, moved 0.19 Å)", "in the same DFT with Mo₂B ending in B₂, Mo₄ at 1.2 Å, B₂ at 2.4 Å, which ranks 1.09 J/m² behind: contact potential −0.05 eV and work of separation 5.57 J/m², with a bare work function of 5.14 eV for Mo₂B and Ni–B nearest across (its joined cell's furthest atom, of B, moved 0.64 Å)"], "bonding": "shortest distance across 2.08 Å (Ni–B, the film's atom first); contacts within 1.17 times their covalent radii and 0.7 Å of both atoms' shortest: Ni–B 13.1 per nm² at 2.08–2.12 Å, Ni–Mo 39.2 per nm² at 2.55–2.71 Å", "structure": {"cell_A": [[5.533, 5.533, 0.0], [-5.533, 5.533, 0.0], [0.0, 0.0, 38.4]], "symbols": "B Mo Mo Mo Mo B B Mo Mo Mo Mo B B Mo Mo Mo Mo B B Mo Mo Mo Mo B B Mo Mo Mo Mo B B Mo Mo Mo Mo B B Mo Mo Mo Mo B B Mo Mo Mo Mo B B Mo Mo Mo Mo B B Mo Mo Mo Mo B Ni Ge Ni Ni Ni Ge Ni Ni Ni Ge Ni Ni Ni Ge Ni Ni Ni Ge Ni Ni Ni Ge Ni Ni Ni Ge Ni Ni Ni Ge Ni Ni Ni Ge Ni Ni Ni Ge Ni Ni Ni Ge Ni Ni Ni Ge Ni Ni Ni Ge Ni Ni Ni Ge Ni Ni Ni Ge Ni Ni Ni Ge Ni Ni Ni Ge Ni Ni Ni Ge Ni Ni Ni Ge Ni Ni Ni Ge Ni Ni", "substrate_atoms": 60, "positions_from_the_learned_potential_A": [[-2.77, 8.3, 6.95], [-3.74, 6.48, 7.66], [3.74, 4.59, 7.66], [-0.95, 7.33, 7.66], [0.94, 3.74, 7.66], [5.53, 5.53, 8.85], [-2.77, 8.3, 8.73], [-0.96, 9.23, 9.97], [0.96, 1.84, 9.97], [1.83, 4.57, 9.97], [-1.83, 6.49, 9.97], [-2.77, 8.3, 11.23], [-5.53, 5.53, 11.12], [-3.71, 6.47, 12.36], [3.71, 4.59, 12.36], [-0.94, 7.36, 12.36], [0.94, 3.71, 12.36], [-5.53, 5.53, 13.7], [-2.77, 8.3, 13.41], [-0.99, 9.2, 14.73], [0.99, 1.87, 14.73], [1.87, 4.54, 14.73], [-1.87, 6.53, 14.73], [-2.77, 8.3, 16.09], [-0.0, 11.07, 15.7], [-3.79, 6.39, 17.09], [3.79, 4.67, 17.09], [-0.86, 7.27, 17.09], [0.86, 3.79, 17.09], [-2.77, 8.3, 17.96], [2.77, 8.3, 6.95], [1.79, 6.48, 7.66], [-1.79, 4.59, 7.66], [-0.95, 1.79, 7.66], [0.94, 9.27, 7.66], [-0.0, 5.53, 8.85], [2.77, 8.3, 8.73], [-0.96, 3.7, 9.97], [0.96, 7.37, 9.97], [-3.7, 4.57, 9.97], [3.7, 6.49, 9.97], [2.77, 8.3, 11.23], [0.0, 5.53, 11.12], [1.83, 6.47, 12.36], [-1.83, 4.59, 12.36], [-0.94, 1.83, 12.36], [0.94, 9.24, 12.36], [0.0, 5.53, 13.7], [-2.77, 2.77, 13.41], [-0.99, 3.67, 14.73], [0.99, 7.4, 14.74], [-3.67, 4.54, 14.74], [3.67, 6.53, 14.73], [2.77, 8.3, 16.11], [-0.0, 5.53, 15.7], [1.74, 6.4, 17.07], [-1.74, 4.66, 17.07], [-0.87, 1.74, 17.07], [0.87, 9.33, 17.07], [2.77, 8.3, 18.03], [3.87, 4.98, 31.45], [0.55, 9.41, 31.44], [0.0, 11.06, 29.72], [-1.11, 8.85, 29.72], [3.87, 4.98, 27.95], [0.55, 9.4, 27.93], [0.0, 11.06, 26.18], [-1.11, 8.85, 26.18], [3.87, 4.98, 24.41], [0.55, 9.4, 24.41], [-0.0, 11.06, 22.66], [-1.1, 8.85, 22.65], [3.9, 4.99, 20.9], [0.54, 9.42, 20.87], [0.0, 11.06, 18.93], [-1.1, 8.85, 19.13], [2.77, 8.3, 31.45], [-0.55, 1.66, 31.44], [-1.11, 3.32, 29.72], [3.32, 6.64, 29.72], [2.77, 8.3, 27.95], [-0.55, 1.66, 27.93], [-1.11, 3.32, 26.18], [3.32, 6.64, 26.18], [2.77, 8.3, 24.41], [-0.55, 1.66, 24.41], [-1.11, 3.32, 22.64], [3.32, 6.64, 22.64], [2.77, 8.3, 20.9], [-0.54, 1.64, 20.87], [-1.08, 3.32, 19.12], [3.33, 6.61, 19.12], [0.55, 3.87, 31.45], [-2.77, 8.3, 31.44], [2.21, 4.42, 29.72], [1.11, 2.21, 29.72], [0.55, 3.87, 27.95], [-2.77, 8.3, 27.93], [2.21, 4.42, 26.18], [1.11, 2.21, 26.18], [0.55, 3.87, 24.41], [-2.77, 8.3, 24.41], [2.21, 4.43, 22.65], [1.1, 2.21, 22.65], [0.54, 3.89, 20.9], [-2.76, 8.3, 20.91], [2.22, 4.43, 19.14], [1.1, 2.21, 19.14], [-0.55, 7.19, 31.45], [1.66, 6.09, 31.44], [1.11, 7.74, 29.72], [0.0, 5.53, 29.72], [-0.55, 7.19, 27.95], [1.66, 6.08, 27.93], [1.11, 7.74, 26.18], [0.0, 5.53, 26.18], [-0.55, 7.19, 24.41], [1.66, 6.08, 24.41], [1.11, 7.75, 22.64], [0.0, 5.53, 22.66], [-0.54, 7.17, 20.9], [1.64, 6.07, 20.87], [1.08, 7.74, 19.12], [0.0, 5.53, 18.93], [-3.87, 6.08, 31.45], [-1.66, 4.98, 31.44], [-2.21, 6.64, 29.72], [-3.32, 4.42, 29.72], [-3.87, 6.08, 27.95], [-1.66, 4.98, 27.93], [-2.21, 6.64, 26.18], [-3.32, 4.42, 26.18], [-3.87, 6.08, 24.41], [-1.66, 4.98, 24.41], [-2.22, 6.63, 22.64], [-3.32, 4.42, 22.64], [-3.9, 6.07, 20.9], [-1.64, 4.99, 20.87], [-2.21, 6.63, 19.14], [-3.33, 4.45, 19.12]], "relaxed_positions_A": [[-2.77, 8.3, 6.95], [-3.74, 6.48, 7.66], [3.74, 4.59, 7.66], [-0.95, 7.33, 7.66], [0.94, 3.74, 7.66], [5.53, 5.53, 8.85], [-2.77, 8.3, 8.73], [-0.96, 9.23, 9.97], [0.96, 1.84, 9.97], [1.83, 4.57, 9.97], [-1.83, 6.49, 9.97], [-2.77, 8.3, 11.23], [-5.53, 5.53, 11.12], [-3.71, 6.47, 12.36], [3.71, 4.59, 12.36], [-0.94, 7.36, 12.36], [0.94, 3.71, 12.36], [-5.53, 5.53, 13.69], [-2.77, 8.3, 13.42], [-0.98, 9.2, 14.74], [0.98, 1.87, 14.74], [1.87, 4.56, 14.74], [-1.87, 6.51, 14.74], [-2.77, 8.3, 16.12], [0.0, 11.07, 15.74], [-3.78, 6.37, 17.13], [3.78, 4.69, 17.13], [-0.84, 7.29, 17.13], [0.84, 3.78, 17.13], [-2.77, 8.3, 17.99], [2.77, 8.3, 6.95], [1.79, 6.48, 7.66], [-1.79, 4.59, 7.66], [-0.95, 1.79, 7.66], [0.94, 9.27, 7.66], [-0.0, 5.53, 8.85], [2.77, 8.3, 8.73], [-0.96, 3.7, 9.97], [0.96, 7.37, 9.97], [-3.7, 4.57, 9.97], [3.7, 6.49, 9.97], [2.77, 8.3, 11.23], [0.0, 5.53, 11.12], [1.83, 6.47, 12.36], [-1.83, 4.59, 12.36], [-0.94, 1.83, 12.36], [0.94, 9.24, 12.36], [0.0, 5.53, 13.69], [-2.77, 2.77, 13.43], [-0.97, 3.67, 14.74], [0.97, 7.4, 14.74], [-3.67, 4.56, 14.74], [3.67, 6.51, 14.74], [2.77, 8.3, 16.13], [-0.0, 5.53, 15.74], [1.77, 6.39, 17.09], [-1.77, 4.68, 17.09], [-0.86, 1.77, 17.09], [0.86, 9.3, 17.09], [2.77, 8.3, 18.08], [3.87, 4.98, 31.52], [0.55, 9.41, 31.51], [0.0, 11.07, 29.79], [-1.11, 8.85, 29.79], [3.87, 4.98, 28.02], [0.55, 9.41, 28.0], [0.0, 11.07, 26.25], [-1.11, 8.85, 26.25], [3.87, 4.98, 24.48], [0.55, 9.41, 24.48], [0.0, 11.07, 22.72], [-1.1, 8.85, 22.7], [3.9, 5.0, 20.94], [0.55, 9.42, 20.91], [0.0, 11.07, 18.96], [-1.1, 8.86, 19.18], [2.77, 8.3, 31.52], [-0.55, 1.66, 31.51], [-1.11, 3.32, 29.79], [3.32, 6.64, 29.79], [2.77, 8.3, 28.02], [-0.55, 1.66, 28.0], [-1.11, 3.32, 26.25], [3.32, 6.64, 26.25], [2.77, 8.3, 24.48], [-0.55, 1.66, 24.48], [-1.11, 3.32, 22.7], [3.32, 6.64, 22.7], [2.77, 8.3, 20.94], [-0.55, 1.64, 20.91], [-1.06, 3.33, 19.14], [3.33, 6.6, 19.14], [0.55, 3.87, 31.52], [-2.77, 8.3, 31.51], [2.21, 4.43, 29.79], [1.11, 2.21, 29.79], [0.55, 3.87, 28.02], [-2.77, 8.3, 28.0], [2.21, 4.43, 26.25], [1.11, 2.21, 26.25], [0.55, 3.87, 24.48], [-2.77, 8.3, 24.48], [2.22, 4.43, 22.7], [1.11, 2.21, 22.7], [0.54, 3.9, 20.94], [-2.77, 8.3, 20.96], [2.21, 4.44, 19.18], [1.1, 2.21, 19.18], [-0.55, 7.19, 31.52], [1.66, 6.09, 31.51], [1.11, 7.75, 29.79], [0.0, 5.53, 29.79], [-0.55, 7.19, 28.02], [1.66, 6.09, 28.0], [1.11, 7.75, 26.25], [0.0, 5.53, 26.25], [-0.55, 7.19, 24.48], [1.66, 6.09, 24.48], [1.11, 7.75, 22.7], [0.0, 5.53, 22.72], [-0.54, 7.17, 20.94], [1.64, 6.08, 20.91], [1.06, 7.73, 19.14], [0.0, 5.53, 18.96], [-3.87, 6.09, 31.52], [-1.66, 4.98, 31.51], [-2.21, 6.64, 29.79], [-3.32, 4.43, 29.79], [-3.87, 6.08, 28.02], [-1.66, 4.98, 28.0], [-2.21, 6.64, 26.25], [-3.32, 4.43, 26.25], [-3.87, 6.09, 24.48], [-1.66, 4.98, 24.48], [-2.22, 6.64, 22.7], [-3.32, 4.42, 22.7], [-3.9, 6.07, 20.94], [-1.64, 4.99, 20.91], [-2.21, 6.63, 19.17], [-3.33, 4.47, 19.14]], "largest_force_eV_per_A": 0.064}, "run_times": ["structure search with the learned potential PET-MAD and D3 (140 atoms): 294 s on 16 vCPUs (AMD EPYC).", "r²SCAN+rVV10 relaxation of a slab in our DFT code, 7 runs (60 to 140 atoms): 70 to 678 s each on 16 vCPUs (Intel Xeon).", "r²SCAN+rVV10 single point of a slab in our DFT code, 7 runs (60 to 140 atoms): 72 to 897 s each on 16 vCPUs (Intel Xeon)."]}